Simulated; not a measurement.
{"formula": "Ba4ZnTiTa2O12", "space_group": "P4/mmm", "property": "elastic stiffness", "method": {"name": "r²SCAN, from the stresses under strains of about 1% with the atoms relaxed, at 0 K", "program": "dft", "known_error": "In our tests of r²SCAN on semiconductors and insulators without moments, the bulk modulus was typically 6% from the measured one (167 crystals), and the shear modulus 4%, mostly too high (57)."}, "notes": ["The constants are the independent ones, in Voigt's notation, with x along a and y in the plane of a and b.", "The first three moduli are a polycrystal's, as Hill's means of Reuss's and Voigt's bounds, and they give the sound speeds and the Debye temperature. The hydrostatic bulk modulus is a single crystal's, in the limit of zero pressure. The minimum conductivity is Cahill's estimate of what vibrations alone would carry in the same solid fully disordered, at high temperature, and isn't the crystal's.", "An elastically stable crystal can still have unstable vibrations.", "The values leave out spin–orbit coupling.", "The remaining notes are on the crystal's structure and ground state.", "The gap in r²SCAN is typically 20 to 30% too narrow, by our tests."], "structure": {"cell": {"a": 5.744, "c": 8.15}, "sites": [["Ba", "4i", 0, 0.5, 0.2412], ["Zn", "1a", 0, 0, 0], ["Ti", "1d", 0.5, 0.5, 0.5], ["Ta", "1b", 0, 0, 0.5], ["Ta", "1c", 0.5, 0.5, 0], ["O", "2g", 0, 0, 0.2627], ["O", "2h", 0.5, 0.5, 0.2555], ["O", "4j", 0.2591, 0.2591, 0], ["O", "4k", 0.2522, 0.2522, 0.5]], "relaxed_in": "r²SCAN", "starting_structure": "a calculated one from the Materials Project"}, "values": {"bulk_modulus_GPa": 163, "shear_modulus_GPa": 91.3, "young_modulus_GPa": 231, "poisson_ratio": 0.26, "elastically_stable": true, "elastic_constants_GPa": {"C11": 297, "C12": 81.1, "C13": 113, "C33": 256, "C44": 105, "C66": 73.0}, "density_g_per_cm3": 7.51, "hydrostatic_bulk_modulus_GPa": 163, "bulk_modulus_bounds_GPa": [163, 163], "shear_modulus_bounds_GPa": [89.8, 92.8], "universal_anisotropy_index": 0.17, "bulk_over_shear_modulus": 1.78, "young_moduli_along_x_y_z_GPa": [243, 243, 189], "linear_compressibilities_along_x_y_z_per_TPa": [2.01, 2.01, 2.13], "longitudinal_sound_speed_km_per_s": 6.15, "transverse_sound_speed_km_per_s": 3.49, "mean_sound_speed_km_per_s": 3.88, "debye_temperature_K": 485, "minimum_lattice_thermal_conductivity_W_per_m_K": 1.3}, "ground_state": {"method": "r²SCAN", "program": "dft", "energy_above_hull_meV_per_atom": 18, "magnetic_order": "none"}, "notes_on_the_results": {"notes": ["The remaining notes are on the crystal's structure and ground state.", "Another structure of this formula, one from the Materials Project in space group I4_1/amd, lies 10 meV per atom below the crystal."]}, "run_times": {"this_property": ["r²SCAN relaxation in a fixed cell for the elastic constants, 4 runs (20 atoms, 64 k-points): from 13 s (5 steps) to 26 s (4 steps) on 16 vCPUs (Intel Xeon), summing to 69 s."]}}